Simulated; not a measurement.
{"material": "amorphous Si₀.₉B₀.₁O₁.₉₅ on monolayer WSe₂", "family": "amorphous insulators on monolayer channels", "design": {"channel": "WSe2", "host": "Si", "guest": "B", "share": 0.1, "nitrogen": 0}, "what": "one periodic stack of amorphous Si₀.₉B₀.₁O₁.₉₅ and monolayer WSe₂, with two interfaces", "formula": "W12B4H8O90Se24Si40", "method": "A stack is periodic, with one perfect trigonal prismatic sheet of 12 formula units between the two faces of a film of the insulator. The film was melted and quenched alone by the learned potential PET-MAD, with every mass set to 25 u, and four hydrogens on each face, which extra anions balance (two H₂O in an oxide). Restraints kept it within 21 Å, the anions apart, and each hydrogen on an anion near its face. That potential, with D3's dispersion, laid the sheet on the film and set the stack's height. Then r²SCAN+rVV10 relaxed its atoms for up to about eight steps at Γ, and r²SCAN at one other k-point lined up the sheet and the film's middle by the potentials at their atoms. The insulator's edges are medians over 6 cells of the glass alone, which PET-MAD quenched and r²SCAN relaxed. They are from PBE0 with 1/ε∞ of exact exchange, in one snapshot of PET-MAD's zero-point and 300 K vibrations. The sheet is cut from the 2H crystal, as r²SCAN+rVV10 relaxes that. Its edges are the free sheet's in HSE06, each moved as spin–orbit coupling moves r²SCAN's. The code is our DFT code, but for the crystal, the spin–orbit shifts and the glass's ε∞, which are VASP's.", "check_against_measurements": {"summary": "This method failed its check, against 20 barriers for holes by photoemission on MoS₂ and WS₂ of one or more layers. A change of insulator was 1.31 eV off (root mean square), where 0.5 was allowed and predicting no change gives 1.28. The values were 1.0 eV off, and the worst, one each of TiO₂ and ZnO, 2.5 eV. Three changes of channel on silica were 0.95 eV off, against 0.57. Six conduction edges by internal photoemission were from 0.4 eV too low to 1.4 eV too high. These figures are from before hydrogen was tethered to the anions in the melt. The channel's gap, which the barrier for electrons subtracts, is unchecked, as are the density, the permittivity and the bonds.", "properties": {}}, "caveats": ["The barriers rest on the dipoles of the film's faces, which the potential and the assumed amount of hydrogen set, and the standard errors leave that out. The potential feels no long-range field, and nothing keeps a film unpolarised. So a stack's barriers are for the film's middle, between faces whose own can differ by 2 eV. An insulator that is grown on a sheet may meet it quite differently, and its screening of the sheet's gap isn't included.", "A stack has a gap if r²SCAN gives it over 0.3 eV at its one k-point. The others are averaged in, and the mean is unsound if they are the majority.", "By our own rule, a cell is partly crystallised if its cations' strongest Bragg peak is over half a perfect crystal's. Glassy ones have 0.15 to 0.4 of it, and some lie between.", "The hybrid's gaps of these glasses can miss those of real films by about 2 eV either way. Silica's is 9.9 eV against a measured 8.9 (Afanas'ev and Stesmans, 2000).", "The quick quench leaves defects in some films, such as molecules of water, or silicon with under four anions."], "against_photoemission": "This very pair wasn't compared. In the check's SiO₂ on multilayer WSe₂, the insulator's conduction edge over the channel's valence edge is 0.41 eV below one group's measured value. This design may miss by another amount.", "this_stack": {"electron_barrier_ev": 2.099, "hole_barrier_ev": 6.158, "r2scan_gap_at_one_k_point_ev": 2.303}, "mean_of_all_stacks": {"electron_barrier_ev": 2.631, "hole_barrier_ev": 5.627, "percent_with_a_gap": 93.75}, "partly_crystallised": false, "strongest_bragg_peak_of_the_cations": 0.202, "closest_pair_across_without_hydrogen": {"atoms": "Se–O", "angstrom": 3.06}, "hydrogens_on_no_anion": 0, "oxygens_with_two_or_more_hydrogens": 2, "silicons_with_under_four_anions": 0, "quench_ps": 13.8, "structure_from_learned_potential": {"lattice_angstrom": [[11.424, 0.0, 0.0], [-5.712, 9.894, 0.0], [0.0, 0.0, 26.493]], "sites_fractional": [["W", 0.1576, 0.6682, 0.0641], ["Se", 0.8244, 0.334, 0.0014], ["Se", 0.8245, 0.3356, 0.127], ["W", 0.3237, 0.0008, 0.0641], ["Se", 0.9916, 0.6687, 0.001], ["Se", 0.9905, 0.6674, 0.1269], ["W", 0.1575, 0.1685, 0.0641], ["Se", 0.8249, 0.8357, 0.0016], ["Se", 0.8242, 0.8339, 0.1273], ["W", 0.3244, 0.5022, 0.0638], ["Se", 0.99, 0.1676, 0.0016], ["Se", 0.9917, 0.169, 0.1273], ["W", 0.4899, 0.8332, 0.0649], ["Se", 0.1576, 0.5017, 0.0011], ["Se", 0.1579, 0.502, 0.1269], ["W", 0.4894, 0.3338, 0.0632], ["Se", 0.1574, 0.0012, 0.0014], ["Se", 0.1578, 0.0018, 0.127], ["W", 0.6575, 0.6691, 0.0639], ["Se", 0.3232, 0.335, 0.001], ["Se", 0.3247, 0.3357, 0.1263], ["W", 0.8251, 0.0012, 0.065], ["Se", 0.4912, 0.6691, 0.0011], ["Se", 0.4908, 0.6673, 0.1273], ["W", 0.6578, 0.1686, 0.0647], ["Se", 0.3251, 0.8343, 0.0014], ["Se", 0.3234, 0.8346, 0.1272], ["W", 0.8253, 0.5015, 0.0636], ["Se", 0.4911, 0.1668, 0.0012], ["Se", 0.4903, 0.1684, 0.1265], ["W", 0.991, 0.8346, 0.0643], ["Se", 0.6577, 0.5017, 0.0009], ["Se", 0.6563, 0.5005, 0.125], ["W", 0.9912, 0.3351, 0.0643], ["Se", 0.6572, 0.0, 0.0035], ["Se", 0.6575, 0.0017, 0.1276], ["O", 0.7617, 0.8379, 0.3748], ["O", 0.4173, 0.1287, 0.8369], ["O", 0.1932, 0.1693, 0.4724], ["O", 0.6417, 0.2834, 0.7311], ["O", 0.8661, 0.275, 0.5705], ["O", 0.2414, 0.2223, 0.806], ["Si", 0.5018, 0.489, 0.7765], ["Si", 0.1211, 0.1756, 0.7655], ["O", 0.0066, 0.5682, 0.3439], ["O", 0.0918, 0.4417, 0.7864], ["Si", 0.758, 0.6939, 0.371], ["O", 0.7821, 0.0624, 0.4209], ["O", 0.6436, 0.3114, 0.8754], ["O", 0.4226, 0.9, 0.847], ["Si", 0.992, 0.7658, 0.5325], ["O", 0.7747, 0.0117, 0.5193], ["O", 0.308, 0.3934, 0.6328], ["O", 0.881, 0.6364, 0.5005], ["O", 0.2807, 0.7156, 0.51], ["O", 0.406, 0.1094, 0.4864], ["O", 0.3509, 0.9729, 0.3964], ["O", 0.2643, 0.5409, 0.7011], ["O", 0.0, 0.1858, 0.7934], ["O", 0.3818, 0.4818, 0.8118], ["O", 0.4502, 0.2197, 0.6621], ["O", 0.4002, 0.3258, 0.8817], ["Si", 0.4336, 0.7819, 0.49], ["O", 0.2413, 0.4414, 0.4771], ["Si", 0.665, 0.79, 0.7623], ["Si", 0.2449, 0.2686, 0.5918], ["O", 0.543, 0.3846, 0.7999], ["O", 0.1584, 0.3467, 0.8663], ["O", 0.7469, 0.2179, 0.4813], ["O", 0.0109, 0.6913, 0.2568], ["O", 0.2938, 0.1068, 0.3285], ["O", 0.9783, 0.2414, 0.489], ["O", 0.1697, 0.2826, 0.3928], ["Si", 0.8581, 0.9881, 0.3962], ["O", 0.6371, 0.8067, 0.7041], ["O", 0.6014, 0.2669, 0.5501], ["O", 0.35, 0.223, 0.2394], ["Si", 0.7056, 0.2267, 0.5795], ["Si", 0.3172, 0.0902, 0.6364], ["O", 0.5372, 0.0545, 0.6796], ["Si", 0.0128, 0.7009, 0.3176], ["O", 0.1663, 0.2354, 0.2967], ["Si", 0.9488, 0.8857, 0.7359], ["O", 0.7106, 0.6755, 0.6384], ["Si", 0.7378, 0.2544, 0.8443], ["O", 0.1725, 0.2804, 0.7179], ["O", 0.409, 0.434, 0.4381], ["O", 0.9404, 0.9857, 0.446], ["Si", 0.3081, 0.2354, 0.2978], ["O", 0.8301, 0.4998, 0.7261], ["O", 0.9204, 0.8805, 0.6756], ["O", 0.6386, 0.3962, 0.3261], ["O", 0.7508, 0.4907, 0.238], ["O", 0.8842, 0.7122, 0.3375], ["O", 0.1301, 0.9779, 0.4036], ["O", 0.7967, 0.374, 0.7995], ["B", 0.7958, 0.5738, 0.4607], ["O", 0.6335, 0.1209, 0.8102], ["Si", 0.0126, 0.3197, 0.5436], ["O", 0.5741, 0.8287, 0.7963], ["O", 0.2369, 0.6433, 0.6094], ["Si", 0.2447, 0.3157, 0.4461], ["Si", 0.1713, 0.6381, 0.5539], ["O", 0.3642, 0.0616, 0.5822], ["O", 0.4398, 0.4512, 0.7196], ["O", 0.8264, 0.3502, 0.2937], ["Si", 0.9649, 0.6395, 0.7159], ["O", 0.0788, 0.481, 0.5407], ["Si", 0.0755, 0.2375, 0.3434], ["O", 0.203, 0.1325, 0.6255], ["Si", 0.7249, 0.2997, 0.435], ["Si", 0.697, 0.3598, 0.2761], ["Si", 0.8767, 0.7553, 0.6363], ["O", 0.0895, 0.718, 0.5578], ["O", 0.6245, 0.0626, 0.5774], ["O", 0.9516, 0.0844, 0.3508], ["O", 0.3678, 0.7963, 0.6886], ["Si", 0.3907, 0.9443, 0.7011], ["O", 0.8277, 0.8808, 0.77], ["Si", 0.6318, 0.7597, 0.6468], ["Si", 0.5878, 0.2157, 0.6773], ["O", 0.6939, 0.1356, 0.9021], ["Si", 0.4353, 0.7667, 0.8324], ["O", 0.2717, 0.9602, 0.6726], ["O", 0.7749, 0.6519, 0.4275], ["O", 0.4508, 0.7006, 0.8815], ["O", 0.4239, 0.38, 0.3192], ["O", 0.5288, 0.8153, 0.539], ["O", 0.0785, 0.9048, 0.5003], ["Si", 0.4581, 0.048, 0.4411], ["O", 0.6312, 0.6367, 0.7743], ["O", 0.3637, 0.2779, 0.5528], ["Si", 0.5035, 0.2884, 0.8501], ["O", 0.7005, 0.8912, 0.6106], ["O", 0.843, 0.3441, 0.3936], ["O", 0.8966, 0.2865, 0.8573], ["Si", 0.2987, 0.4074, 0.6925], ["O", 0.5801, 0.1819, 0.414], ["O", 0.4837, 0.9267, 0.4618], ["Si", 0.4371, 0.184, 0.5412], ["O", 0.0814, 0.0279, 0.7473], ["Si", 0.2331, 0.9732, 0.3637], ["Si", 0.9271, 0.4044, 0.3419], ["O", 0.9223, 0.801, 0.5789], ["O", 0.7068, 0.2818, 0.6362], ["O", 0.1538, 0.8356, 0.3318], ["O", 0.3897, 0.974, 0.7598], ["Si", 0.1895, 0.5776, 0.7563], ["O", 0.5915, 0.2213, 0.2483], ["O", 0.7312, 0.4358, 0.4554], ["O", 0.3095, 0.6817, 0.7908], ["B", 0.3737, 0.5251, 0.4592], ["Si", 0.3376, 0.6694, 0.6547], ["O", 0.9481, 0.6721, 0.6572], ["O", 0.444, 0.6628, 0.4585], ["O", 0.6882, 0.9075, 0.8994], ["O", 0.9745, 0.7622, 0.7501], ["O", 0.1137, 0.2732, 0.5703], ["Si", 0.4693, 0.0319, 0.8126], ["Si", 0.0314, 0.3175, 0.8275], ["O", 0.4697, 0.6674, 0.6357], ["O", 0.6129, 0.5841, 0.3471], ["Si", 0.0894, 0.0105, 0.4575], ["Si", 0.8216, 0.1285, 0.4769], ["B", 0.5581, 0.4535, 0.3314], ["O", 0.101, 0.6299, 0.7266], ["Si", 0.6586, 0.9467, 0.562], ["B", 0.7559, 0.3848, 0.7534], ["O", 0.0289, 0.3468, 0.3339], ["Si", 0.294, 0.3472, 0.846], ["H", 0.5018, 0.208, 0.2419], ["H", 0.2802, 0.1528, 0.2191], ["H", 0.9234, 0.6248, 0.2431], ["H", 0.7057, 0.4782, 0.2059], ["H", 0.7354, 0.9039, 0.8699], ["H", 0.5926, 0.8218, 0.8959], ["H", 0.6927, 0.0448, 0.8979], ["H", 0.6054, 0.1128, 0.9144]]}, "structure_after_r2scan": {"lattice_angstrom": [[11.424, 0.0, 0.0], [-5.712, 9.894, 0.0], [0.0, 0.0, 26.493]], "sites_fractional": [["W", 0.1458, 0.6649, 0.0643], ["Se", 0.8132, 0.3316, 0.0014], ["Se", 0.8134, 0.332, 0.1276], ["W", 0.3128, 0.9973, 0.0641], ["Se", 0.9795, 0.6649, 0.001], ["Se", 0.9789, 0.6641, 0.1273], ["W", 0.1454, 0.1649, 0.064], ["Se", 0.8131, 0.8318, 0.0014], ["Se", 0.8127, 0.8307, 0.1278], ["W", 0.3132, 0.4987, 0.0641], ["Se", 0.978, 0.164, 0.0011], ["Se", 0.98, 0.1652, 0.1276], ["W", 0.4778, 0.8296, 0.0653], ["Se", 0.146, 0.4982, 0.0012], ["Se", 0.1463, 0.4982, 0.1273], ["W", 0.4775, 0.3299, 0.0633], ["Se", 0.1458, 0.9976, 0.0013], ["Se", 0.1465, 0.9985, 0.1272], ["W", 0.6458, 0.6659, 0.0642], ["Se", 0.3112, 0.3316, 0.0008], ["Se", 0.3124, 0.3315, 0.1267], ["W", 0.8133, 0.9977, 0.0649], ["Se", 0.4795, 0.6656, 0.0011], ["Se", 0.4791, 0.6638, 0.1279], ["W", 0.6465, 0.1655, 0.0648], ["Se", 0.3132, 0.8306, 0.0012], ["Se", 0.3114, 0.831, 0.1278], ["W", 0.8134, 0.4979, 0.064], ["Se", 0.4795, 0.1633, 0.0008], ["Se", 0.4787, 0.1647, 0.1269], ["W", 0.9789, 0.8308, 0.0645], ["Se", 0.6459, 0.4986, 0.001], ["Se", 0.6441, 0.4968, 0.1256], ["W", 0.9793, 0.3312, 0.0644], ["Se", 0.6447, 0.9961, 0.0035], ["Se", 0.646, 0.9981, 0.128], ["O", 0.7656, 0.8395, 0.3748], ["O", 0.4193, 0.1307, 0.837], ["O", 0.1967, 0.1675, 0.4724], ["O", 0.6451, 0.286, 0.731], ["O", 0.8685, 0.2743, 0.5704], ["O", 0.2432, 0.2223, 0.8059], ["Si", 0.504, 0.4908, 0.7766], ["Si", 0.1239, 0.177, 0.7653], ["O", 0.0077, 0.5687, 0.3459], ["O", 0.0937, 0.4415, 0.7859], ["Si", 0.7628, 0.6957, 0.3717], ["O", 0.7828, 0.0627, 0.4207], ["O", 0.6457, 0.3138, 0.8753], ["O", 0.4244, 0.9004, 0.8471], ["Si", 0.9932, 0.7631, 0.5322], ["O", 0.7786, 0.0147, 0.5191], ["O", 0.3106, 0.3942, 0.6326], ["O", 0.8839, 0.6302, 0.5011], ["O", 0.2849, 0.7141, 0.5105], ["O", 0.4088, 0.1079, 0.4868], ["O", 0.35, 0.9707, 0.3974], ["O", 0.2683, 0.5423, 0.7009], ["O", 0.0019, 0.1864, 0.7924], ["O", 0.3809, 0.4811, 0.8105], ["O", 0.4531, 0.2211, 0.6621], ["O", 0.4026, 0.3284, 0.8813], ["Si", 0.437, 0.7807, 0.4898], ["O", 0.2455, 0.4404, 0.4781], ["Si", 0.6681, 0.7935, 0.7618], ["Si", 0.2474, 0.2689, 0.5919], ["O", 0.5458, 0.3868, 0.7997], ["O", 0.1598, 0.3467, 0.8658], ["O", 0.7501, 0.2206, 0.4809], ["O", 0.0125, 0.687, 0.2574], ["O", 0.2962, 0.107, 0.3299], ["O", 0.9815, 0.2437, 0.4885], ["O", 0.1701, 0.2828, 0.3939], ["Si", 0.8607, 0.9904, 0.3958], ["O", 0.6421, 0.8093, 0.7031], ["O", 0.6041, 0.2671, 0.55], ["O", 0.3575, 0.2257, 0.2408], ["Si", 0.708, 0.2266, 0.5795], ["Si", 0.3202, 0.0913, 0.6368], ["O", 0.5398, 0.0559, 0.6798], ["Si", 0.0147, 0.6998, 0.3177], ["O", 0.1725, 0.2379, 0.2978], ["Si", 0.9521, 0.8876, 0.7352], ["O", 0.712, 0.6744, 0.638], ["Si", 0.7386, 0.2541, 0.8455], ["O", 0.1767, 0.282, 0.7176], ["O", 0.4115, 0.4315, 0.4382], ["O", 0.9435, 0.9903, 0.4459], ["Si", 0.3134, 0.2361, 0.2984], ["O", 0.8318, 0.5034, 0.7278], ["O", 0.9229, 0.8799, 0.6747], ["O", 0.6468, 0.3993, 0.327], ["O", 0.7481, 0.4901, 0.2381], ["O", 0.8876, 0.7141, 0.3376], ["O", 0.1287, 0.9745, 0.4032], ["O", 0.7981, 0.375, 0.8004], ["B", 0.8003, 0.5743, 0.4602], ["O", 0.6348, 0.1227, 0.8098], ["Si", 0.0153, 0.3202, 0.5434], ["O", 0.5758, 0.8351, 0.7933], ["O", 0.2389, 0.6431, 0.6098], ["Si", 0.2473, 0.3145, 0.4465], ["Si", 0.1747, 0.6386, 0.5543], ["O", 0.3674, 0.0619, 0.5826], ["O", 0.4446, 0.4539, 0.7189], ["O", 0.8321, 0.3542, 0.2928], ["Si", 0.9676, 0.6403, 0.7162], ["O", 0.081, 0.4816, 0.541], ["Si", 0.0796, 0.24, 0.3434], ["O", 0.2054, 0.1328, 0.6255], ["Si", 0.727, 0.2997, 0.4337], ["Si", 0.7001, 0.3605, 0.2758], ["Si", 0.878, 0.7532, 0.6361], ["O", 0.0948, 0.7204, 0.5574], ["O", 0.6267, 0.0623, 0.5773], ["O", 0.9541, 0.0875, 0.3507], ["O", 0.3709, 0.798, 0.6887], ["Si", 0.3936, 0.9459, 0.7017], ["O", 0.831, 0.8821, 0.7692], ["Si", 0.6351, 0.7604, 0.6462], ["Si", 0.5908, 0.2172, 0.6777], ["O", 0.6964, 0.139, 0.9016], ["Si", 0.4404, 0.77, 0.8313], ["O", 0.2745, 0.9615, 0.673], ["O", 0.7845, 0.6591, 0.4287], ["O", 0.4617, 0.7021, 0.8785], ["O", 0.4294, 0.3778, 0.3219], ["O", 0.5336, 0.8153, 0.5383], ["O", 0.0767, 0.9018, 0.4996], ["Si", 0.4595, 0.0465, 0.4411], ["O", 0.6317, 0.6399, 0.7744], ["O", 0.366, 0.2774, 0.5528], ["Si", 0.5059, 0.2907, 0.8504], ["O", 0.7052, 0.8916, 0.6097], ["O", 0.8444, 0.3393, 0.3925], ["O", 0.8981, 0.2859, 0.8565], ["Si", 0.3027, 0.4091, 0.6925], ["O", 0.581, 0.1803, 0.414], ["O", 0.4856, 0.925, 0.4615], ["Si", 0.4397, 0.1836, 0.5415], ["O", 0.0846, 0.0303, 0.7458], ["Si", 0.2339, 0.9717, 0.3637], ["Si", 0.9301, 0.4053, 0.3414], ["O", 0.9222, 0.7969, 0.5784], ["O", 0.7094, 0.2815, 0.6361], ["O", 0.1562, 0.8347, 0.3316], ["O", 0.3915, 0.9751, 0.7602], ["Si", 0.1914, 0.578, 0.7566], ["O", 0.5948, 0.2182, 0.2506], ["O", 0.7327, 0.437, 0.4523], ["O", 0.3123, 0.6834, 0.7902], ["B", 0.3774, 0.5238, 0.4592], ["Si", 0.3408, 0.6709, 0.655], ["O", 0.9492, 0.6701, 0.6571], ["O", 0.4473, 0.6615, 0.4583], ["O", 0.6917, 0.9155, 0.8986], ["O", 0.9797, 0.7654, 0.7494], ["O", 0.1162, 0.2732, 0.5699], ["Si", 0.4711, 0.0333, 0.8133], ["Si", 0.033, 0.317, 0.8274], ["O", 0.4727, 0.6695, 0.6352], ["O", 0.6166, 0.5832, 0.3497], ["Si", 0.0903, 0.0093, 0.457], ["Si", 0.8244, 0.1308, 0.4764], ["B", 0.5638, 0.4532, 0.3332], ["O", 0.1033, 0.6294, 0.7259], ["Si", 0.6623, 0.9474, 0.5615], ["B", 0.758, 0.3866, 0.7545], ["O", 0.0346, 0.3504, 0.3338], ["Si", 0.2956, 0.3478, 0.846], ["H", 0.5073, 0.2046, 0.2403], ["H", 0.2881, 0.1717, 0.2166], ["H", 0.9257, 0.6233, 0.2425], ["H", 0.7031, 0.4791, 0.206], ["H", 0.7501, 0.9135, 0.8727], ["H", 0.5993, 0.8268, 0.8937], ["H", 0.6937, 0.046, 0.8981], ["H", 0.6156, 0.1241, 0.9188]]}, "definitions": "The barrier for holes is the channel's valence edge less the insulator's, and that for electrons is the insulator's conduction edge less the channel's. By our own rule, the glass's valence edge passes over one filled level for every 20 anions, which in oxides usually puts it 0.2 to 0.7 eV under the highest, and with nitrogen can put it further. Its conduction edge passes over up to as many empty levels that are spread over fewer than ten atoms.", "run_times": ["r²SCAN and HSE06 on the channel in our DFT code, 2 runs (3 to 12 atoms): 24 to 45 s each on 16 vCPUs (AMD EPYC, Intel Xeon).", "melt, quench and vibrations of the glass with PET-MAD, 6 runs (118 atoms): 2,269 to 2,342 s each on 4 vCPUs (AMD EPYC).", "r²SCAN relaxation of the glass in our DFT code, 6 runs (118 atoms): 123 to 298 s each on 16 vCPUs (AMD EPYC).", "levels of the glass in our DFT code, once with HSE06 and twice with dielectric-dependent PBE0, 6 runs (118 atoms): 240 to 403 s each on 16 vCPUs (AMD EPYC, Intel Xeon).", "melt and quench of the film with PET-MAD, 16 runs (142 atoms): 2,464 to 4,456 s each on 4 vCPUs (AMD EPYC).", "relaxation of the sheet on the film with PET-MAD and D3, 16 runs (178 atoms): 464 to 859 s each on 4 vCPUs (AMD EPYC).", "r²SCAN+rVV10 relaxation of the stack in our DFT code, 16 runs (178 atoms): 74 to 267 s each on 16 vCPUs (AMD EPYC, Intel Xeon)."]}